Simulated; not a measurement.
{"formula": "Ca6AgAu2", "space_group": "Immm", "property": "vacancy", "of": {"defect": "Ca vacancy", "site": ["Ca", "8l", 0, 0.1909, 0.2454], "charge": 0}, "method": {"name": "r²SCAN supercell, relaxed in a fixed cell", "program": "dft", "known_error": "In 25 pure metals the vacancy's energy was 0.3 eV from the measured one on average and up to 1.1 eV off; no alloy or metallic compound was checked, and of magnetic compounds only two oxides, whose O vacancies were 0.3 and 0.9 eV too high."}, "notes": ["It is in a supercell of 54 atoms that repeats every 10.1 Å.", "In the compound the chemical potential of Ca is at most its element's, and wherever it is lower, the vacancy costs less by as much.", "An element's sites are numbered in the order in which the structure lists them.", "The values leave out spin–orbit coupling."], "structure": {"cell": {"a": 9.702, "b": 10.101, "c": 11.138}, "sites": [["Ca", "8l", 0, 0.1909, 0.2454], ["Ca", "8m", 0.3145, 0, 0.3429], ["Ca", "8n", 0.2862, 0.1751, 0], ["Ag", "2a", 0, 0, 0], ["Ag", "2c", 0.5, 0.5, 0], ["Au", "4g", 0, 0.3103, 0], ["Au", "4j", 0.5, 0, 0.1333]], "relaxed_in": "r²SCAN", "starting_structure": "a calculated one from the Alexandria database"}, "values": {"formation_energy_with_its_atom_put_in_its_element_eV": 1.17, "the_same_with_no_atom_moved_eV": 1.44, "element_as": "fcc Ca (space group Fm-3m)", "change_of_net_moment_muB": 0.0}, "ground_state": {"method": "r²SCAN", "program": "dft", "energy_above_hull_meV_per_atom": 44, "magnetic_order": "none"}, "notes_on_the_results": {"notes": ["Of the sites that DFT relaxed, the cheapest is Ca1.", "Relaxing moves the nearest atoms: 2 Au by between 0.03 Å inwards and 0.31 Å outwards; 2 Ag by 0.11 to 0.33 Å outwards.", "A learned potential (PET-OMat) gave DFT its first guesses, and found no other low minimum by pushing the atoms around this vacancy. From the undistorted crystal, DFT reached the same energy. Also relaxed: Ca2 from its first guess, 0.12 eV higher (its largest move is Ca's 0.52 Å); Ca2 from a pushed guess, 0.14 eV higher (its largest move is Au's 2.07 Å and its shortest new contact is Au–Ca at 3.20 Å); Ca3, 0.25 eV higher (its largest move is Ca's 0.64 Å). Part of that comparison is only on the relaxation's coarser k-points."]}, "run_times": {"this_property": ["The learned potential PET-OMat, relaxations of a supercell with a vacancy (53 atoms, 3 defect positions): 57 s on 16 vCPUs (AMD EPYC).", "r²SCAN relaxation in a fixed cell, 8 runs (9 k-points): from 36 s (53 atoms, 4 steps) to 3.4 min (53 atoms, 6 steps) on 16 vCPUs, summing to 13 min.", "r²SCAN single point, 21 runs: from 35 s (53 atoms, 9 k-points) to 10 min (53 atoms, 120 k-points) on 16 vCPUs, summing to 61 min.", "r²SCAN single point (18 atoms, 3×3×3 k-mesh): 20 s on 4 vCPUs (Intel Xeon).", "Together these used 20 vCPU-hours.", "Its runs, timed or not, include those on the perfect crystal, but not any shared ones behind its element's energy."]}}